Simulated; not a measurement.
{"formula": "La4Sn2O", "space_group": "I4/mmm", "property": "surface energy and work function", "of": {"face": "(1 0 3)", "terminations": ["La, with La at 0.11 Å and Sn at 1.55 Å beneath it as cut", "La, with Sn at 1.44 Å beneath it as cut"]}, "method": {"name": "r²SCAN on a slab", "program": "dft", "known_error": "In our r²SCAN tests on four faces of Fe and Ni, work functions were 0.25 to 1.0 eV too low, and Fe's mean surface energy matched measurement; other magnets' are untested."}, "notes": ["The slab was started in the crystal's magnetic order, and no other was tried at the face.", "The surface stress is rough: in our test on one face of a metal, it went from 0.8 to 1.9 N/m with the mesh and the thickness.", "The cut parts a slightly buckled plane of atoms, and a face that ends in the whole plane can have very different values.", "The slab's two sides differ, so its energy and stress are their means, and any pair of numbers is in the order of the terminations.", "The slab is bare and stoichiometric. A learned potential (PET-OMat) chose its cut and starting positions, from which r²SCAN relaxed it, with its middle held. A reconstruction may have been missed, and no other thickness was tried.", "The values leave out spin–orbit coupling.", "The remaining notes are on the crystal's structure and ground state.", "r²SCAN can give a metal moments that are too large, or that the real one lacks, and can choose the wrong order."], "structure": {"cell": {"a": 4.851, "c": 17.877}, "sites": [["La", "4c", 0, 0.5, 0], ["La", "4e", 0, 0, 0.1767], ["Sn", "4e", 0, 0, 0.3624], ["O", "2a", 0, 0, 0]], "relaxed_in": "r²SCAN", "starting_structure": "a calculated one from the Alexandria database", "slab": {"atoms": 21, "thickness_A": 11.3, "surface_cell": {"a": 4.85, "b": 11.78, "gamma": 101.9}}}, "values": {"mean_surface_energy_J_per_m2": 0.86, "work_function_eV": [2.4, 2.33], "mean_tensile_surface_stress_averaged_over_directions_N_per_m": 0.6, "outer_atoms_move_out_from_slab_middle_A": [{"La": -0.04}, {"La": -0.63}]}, "ground_state": {"method": "r²SCAN", "program": "dft", "energy_above_hull_meV_per_atom": 34, "magnetic_order": "ferromagnetic"}, "notes_on_the_results": {"notes": ["The cut breaks 17.9 La–La (3.43 to 3.98 Å), 14.3 La–Sn (3.45 to 3.50 Å) and 5.4 La–O (2.43 to 3.16 Å) bonds per nm², for the two new faces together.", "Another cut of this face gives 0.82 J/m²."]}, "run_times": {"this_property": ["The learned potential PET-OMat, first guess at the structure, which DFT may not use (7 atoms): 7 s on 4 vCPUs (AMD EPYC).", "The learned potential PET-OMat, screening and relaxations of candidate slabs, 3 runs (at most 96 atoms): from 38 s (1 face) to 5.0 min (14 faces) on 16 vCPUs (AMD EPYC), summing to 6.8 min.", "r²SCAN relaxation in a fixed cell, 5 runs (spin-polarised, cell with vacuum): from 32 s (14 atoms, 64 k-points, 6 steps) to 5.6 min (42 atoms, 16 k-points, 7 steps) on 16 vCPUs (AMD EPYC), summing to 18 min.", "r²SCAN single point, 10 runs (spin-polarised): from 31 s (14 atoms, 144 k-points, cell with vacuum) to 4.7 min (42 atoms, 36 k-points, cell with vacuum) on 16 vCPUs (AMD EPYC), summing to 22 min.", "Together these used 13 vCPU-hours.", "These runs were for 5 cuts of its faces together."]}}